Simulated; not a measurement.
{"film": "amorphous Ga–Zn oxide (Ga:Zn = 2:1)", "defect": "one H in an oxygen vacancy", "method": "Plane-wave PAW DFT in VASP 6.6.1, with the potentials In_d, Ga_d_GW, Zn, O and H, at 450 eV, in a periodic amorphous cell of about 72 metal atoms, made self-consistent at the one k-point (¼, ¼, ¼). Each run begins with a rough one in PBEsol, which in a charged cell gives a BRMIX warning, as it starts from neutral atoms. Every run is a single point at a structure that r²SCAN relaxed in our DFT code, in a cell that a learned potential had quenched. A defect's structure is a minimum from a search about one site. It needn't be the lowest there, nor its charge the stable one. The cell has one defect for about 100 O, and a uniform background cancels any charge. Its O are matched to the perfect film's by the least movement, which also names any vacant site, and a distance from the defect is from the nearest of that site and its H. r²SCAN and LAK are meta-GGAs, and HSE06 is a screened hybrid. A hyperfine coupling, as ESR or ENDOR sees it, is between the cell's one unpaired electron and a nucleus, with the atoms at rest, scalar relativity and no spin–orbit coupling. It has an isotropic (Fermi contact) part and a dipolar one, and its principal values include both. The core's polarisation is included for O, and left out for the metals. The nuclear g-factors are 5.586 for ¹H, −0.758 for ¹⁷O, 1.231 for ¹¹⁵In, 1.344 for ⁶⁹Ga and 0.350 for ⁶⁷Zn, from PySCF's table. An atom's spin is that within its own sphere, so the atoms' spins add up to less than one, and H's small sphere holds only about 37% of a neutral H atom's. The spread is the share of the atoms over which the spin lies, by the participation ratio of their spins' sizes. The pattern's standard deviation is that in field of all the ESR lines together, resolved splittings included, from the couplings of all the cell's In, Ga and H, taken as those isotopes, over all directions, at a g of 2 and in a much greater field. It isn't one line's width, and where one nucleus gives most of it, ESR may see separate lines. In, Ga and Zn count as bonded to O within 2.65, 2.35 and 2.5 Å, and to H within 2.45, 2.2 and 2.25, and H to O within 1.3. Sites with no such form, which can be most of them, give no value. Two sites that lead to one form count once, and a quantity is over those that have it in all its methods.", "film's_making": "The film is modelled by 8 cubic, periodic and stoichiometric cells of 168 atoms, with no surface and no hydrogen of their own. A learned potential cooled each from a melt, at 10 K/ps from 1,900 to 700 K, at no pressure. r²SCAN relaxed the cells to zero pressure, though a cube keeps a shear stress of about 1 GPa, and aged them: it put a vacancy (neutral, and +2) or a proton at each O, or a hydride beside each metal atom, relaxed, undid that and relaxed again, and kept any form that was over 0.04 eV lower with no O–O or metal–metal bond. A wider search can still find lower ones. A sputtered or ALD film isn't made so, and its structure may differ.", "known_errors": "Such a form is almost never the stable one, and many sites have none. Of about 2,100, 99% lay over the mean of the two neighbouring charges in HSE06, and a neutral H atom by 1.7 to 3.2 eV. In eight small radicals in r²SCAN, each element's largest principal values were on average within 3% of those of PySCF with all electrons. In another, whose spin lies in a p orbital of O, r²SCAN's isotropic part there was 50% too large, and HSE06's 4%. At a Zn with spin in its d shell, the core's term that is left out can exceed the isotropic coupling. In six defects' cells in r²SCAN, four k-points moved the largest isotropic coupling by at most 3%, though in three the gap closed, so a larger cell, which wasn't tried, might not hold the electron so. LAK's and HSE06's values are at r²SCAN's structure, and would differ at their own. No second code has repeated a film.", "lab_check": "Against the largest principal values at ten nuclei, of interstitial Zn in ZnSe, H in CaF₂, muonium in MgO and the radicals ZnH, GaO and InO, HSE06's median miss was 5%, with eight within 30%, which passes our bars of 15% and three quarters. r²SCAN's was 5%, and LAK's 6%. But the only Ga and In among them, in GaO and InO, were 46 and 68% too small in HSE06, 30 and 44% in r²SCAN, and 10 and 12% in LAK. We found no measured coupling of a vacancy, or in a film.", "summary_of": "Hyperfine couplings", "density_g/cm³": 5.08, "cells": 8, "the standard deviation of the whole ESR pattern at charge 0 (with one electron trapped on metals), in mT": {"values": 26, "how_many_of_those_are_of_a_form_that": {"is shallow in r²SCAN, and may ionise in a larger cell": 9, "relaxes to another structure in HSE06": 2, "lies over another that a wider search found at its site": 4}, "mean": {"r²SCAN": 102.2, "LAK": 106.6, "HSE06": 106.0}, "standard_deviation": {"r²SCAN": 33.3, "LAK": 36.4, "HSE06": 35.2}, "most": {"r²SCAN": 162.3}}, "¹H's isotropic coupling at an H that isn't a hydroxyl's at charge 0 (with one electron trapped on metals), in MHz": {"values": 26, "how_many_of_those_are_of_a_form_that": {"is shallow in r²SCAN, and may ionise in a larger cell": 9, "relaxes to another structure in HSE06": 2, "lies over another that a wider search found at its site": 4}, "mean": {"r²SCAN": 58, "LAK": 54, "HSE06": 52}, "standard_deviation": {"r²SCAN": 54, "LAK": 50, "HSE06": 50}, "least": {"r²SCAN": 1, "LAK": 1, "HSE06": 1}, "mean_by_the_atom's_neighbours,_or_for_a_hydroxyl's_H_by_its_O's": {"Ga (3 values)": {"r²SCAN": 35, "LAK": 33, "HSE06": 28}, "Ga2 (9 values)": {"r²SCAN": 71, "LAK": 65, "HSE06": 66}, "GaZn (14 values)": {"r²SCAN": 55, "LAK": 52, "HSE06": 49}}}, "⁶⁹Ga's isotropic coupling at the metal with the most spin at charge 0 (with one electron trapped on metals), in MHz": {"values": 25, "how_many_of_those_are_of_a_form_that": {"is shallow in r²SCAN, and may ionise in a larger cell": 9, "relaxes to another structure in HSE06": 2, "lies over another that a wider search found at its site": 4}, "mean": {"r²SCAN": 2529, "LAK": 2650, "HSE06": 2624}, "standard_deviation": {"r²SCAN": 891, "LAK": 961, "HSE06": 945}, "least": {"r²SCAN": 1029, "LAK": 1044, "HSE06": 1052}, "most": {"r²SCAN": 4060, "LAK": 4285, "HSE06": 4204}}}